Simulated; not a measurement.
{"formula": "Ag2Ga", "space_group": "Cmcm", "property": "relaxed structure and formation energy", "method": {"name": "r²SCAN", "program": "dft", "known_error": "On alloys and other crystals with few anions or none in our tests, it missed measured formation enthalpies by 0.05 eV per atom and volumes by 1.5% on average. Its competing phases and elements may have used any of our builds. Put on one zero, their energies agreed within 0.13 meV per atom in nine of ten, but about one magnetic run in fifty ended in another state."}, "notes": ["A learned potential took the relaxation's first steps, and DFT finished it. No distortion of lower symmetry was looked for, except any that an order of spins or orbitals brings, so the crystal may be unstable against one.", "The hull is built from a list of measured and predicted phases of these elements, in the same method. Most of those were relaxed by a learned potential and then loosely by DFT, which in a few left the potential's cell as it was.", "In our tests the cohesive energies of 22 transition metals missed by 0.4 eV per atom on average, and a compound carries its elements' errors in proportion.", "The states at the Fermi level are averaged over about 0.1 eV.", "The formation energy is relative to fcc Ag and α-Ga."], "structure": {"cell": {"a": 8.639, "b": 5.002, "c": 4.692}, "sites": [["Ag", "8g", 0.1648, 0.1763, 0.25], ["Ga", "4c", 0, 0.6724, 0.25]], "relaxed_in": "r²SCAN", "before_relaxation": {"source": "a calculated one from the Alexandria database", "space_group": "Cmcm", "cell": {"a": 8.76, "b": 4.917, "c": 4.907}, "sites": [["Ag", "8g", 0.1645, 0.1783, 0.25], ["Ga", "4c", 0, 0.6792, 0.25]]}}, "values": {"formation_energy_eV_per_atom": 0.011, "energy_above_hull_meV_per_atom": 24, "cohesive_energy_eV_per_atom": 2.85, "band_gap_eV": 0.0, "states_at_fermi_level_per_eV_per_atom": 0.27, "unenhanced_sommerfeld_coefficient_mJ_per_K2_per_mol_of_atoms": 0.63, "density_g_per_cm3": 9.35, "volume_Å3_per_atom": 16.9, "magnetic_order": "none", "dimensions_of_bonding": 3, "is_polar": false, "nearest_neighbours_Å": {"Ag–Ga": 2.85}, "neighbours": {"Ag": "5 Ga at 2.85 to 2.90 Å and 7 Ag at 2.85 to 2.93 Å [anticuboctahedron]", "Ga": "10 Ag at 2.85 to 2.90 Å and 2 Ga at 2.91 Å [anticuboctahedron]"}, "lowest_mixture_of_other_formulas": [{"formula": "Ag3Ga", "space_group": "R3", "share_of_atoms": 0.889, "formation_energy_eV_per_atom": -0.014, "structure_is_by_analogy": true}, {"formula": "Ga", "share_of_atoms": 0.111}], "energy_above_that_mixture_meV_per_atom": 24}, "notes_on_the_results": {"notes": ["Another structure of this formula, one from the Materials Project in space group P-62m, lies 23 meV per atom below the crystal. That structure has a formation energy of −0.011 eV per atom and 16.7 Å³ per atom, and is listed with 9 atoms in its primitive cell. On its own mesh of k-points, that structure's gap is zero in r²SCAN. The Materials Project or the COD lists a sample in that space group.", "The relaxed crystal is itself among the listed phases, one built by analogy with a form of Ag₂Al.", "No lower state came from starting with parallel spins."]}, "run_times": {"relaxation_and_ground_state": ["The learned potential PET-MAD, first guess at the structure, which DFT may not use (6 atoms): 14 s on 4 vCPUs (AMD EPYC).", "r²SCAN single point, 5 runs (6 atoms): from 9 s (96 k-points, spin-polarised) to 19 s (900 k-points) on 4 vCPUs (Intel Xeon), summing to 70 s.", "r²SCAN relaxation, 2 runs (6 atoms): 9 s (448 k-points, 7 steps) and 14 s (900 k-points, 5 steps) on 16 vCPUs (Intel Xeon).", "r²SCAN single point with band energies (6 atoms, 448 k-points, bands at 352 k-points): 8 s on 16 vCPUs (Intel Xeon).", "Together these used 14 vCPU-minutes."]}}